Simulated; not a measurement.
{"formula": "MgCoGa2", "space_group": "P2_1/c", "property": "electric field gradients and quadrupole couplings", "method": {"name": "r²SCAN", "program": "dft", "known_error": "In our tests on 74 crystals, none a known magnet or with a U, 83 quadrupole couplings lay typically 10% from the measured ones, but small ones can be far off, and in four salts with nearly degenerate d orbitals Fe's Mössbauer splittings were mostly 1.6 to 3 times too large."}, "notes": ["The gradients are for atoms at rest. Vzz is the tensor's principal value of largest size. A coupling is the size of eQVzz/h, for the isotope's tabulated quadrupole moment Q (Stone, IAEA, INDC(NDS)-0833, 2021). A site's number counts its element's sites in the structure's order.", "The gradients are those of the magnetic state, whose order, uneven filling of the orbitals or slight distortion can give a site a gradient or an asymmetry that the structure's symmetry forbids. Where it makes a site's atoms differ, the largest is given. An NQR line leaves out the hyperfine field of that order, which would split it."], "caution": "Some of these results are doubtful; see the notes after them.", "values": {"sites": {"Mg": {"Vzz_1e21_V_per_m2": -1.18, "asymmetry": 0.32, "isotope": "25Mg", "quadrupole_coupling_size_MHz": 5.7, "highest_NQR_line_MHz": 1.68}, "Co": {"Vzz_1e21_V_per_m2": 1.74, "asymmetry": 0.41, "isotope": "59Co", "quadrupole_coupling_size_MHz": 17.6, "highest_NQR_line_MHz": 3.72}, "Ga1": {"Vzz_1e21_V_per_m2": 11.5, "asymmetry": 0.99, "isotope": "69Ga", "quadrupole_coupling_size_MHz": 47.4, "highest_NQR_line_MHz": 27.3}, "Ga2": {"Vzz_1e21_V_per_m2": 12.1, "asymmetry": 0.35, "Vzz_axis": "at 90° to its shortest bond (to Co)", "isotope": "69Ga", "quadrupole_coupling_size_MHz": 50.1, "highest_NQR_line_MHz": 25.6}}}, "structure": {"cell": {"a": 5.114, "b": 7.18, "c": 7.975, "beta": 125.68}, "sites": [["Mg", "4e", 0.1817, 0.0442, 0.2974], ["Co", "4e", 0.2899, 0.1044, 0.6938], ["Ga", "4e", 0.2185, 0.7207, 0.0796], ["Ga", "4e", 0.3869, 0.1412, 0.0344]], "relaxed_in": "r²SCAN", "starting_structure": "a calculated one from the Open Quantum Materials Database"}, "ground_state": {"method": "r²SCAN", "program": "dft", "energy_above_hull_meV_per_atom": 0, "magnetic_order": "antiferromagnetic", "kind_of_order_is_decided_in_this_method": false}, "notes_on_the_results": {"notes": ["By Löwdin's projections, Ga1's p orbital along the axis of Vzz holds 0.76 electrons, and the two across it 0.92 each on average; Ga2's p orbital along the axis of Vzz holds 0.75 electrons, and the two across it 0.92 each on average. These counts move charge from anions to cations, so they compare only between sites with like neighbours, and to about 0.03 electron. In our tests an imbalance of under 0.2 electron followed the gradient poorly.", "At Mg and Co, a coarser mesh of k-points may change the gradient by up to a quarter, or by 0.04 × 10²¹ V/m² where it is small.", "Where the asymmetry is near 1, Vzz's sign and axis say little.", "The remaining notes are on the crystal's structure and ground state.", "The magnetic order is undecided, since the lowest states are too close to rank with confidence. DFT often gives a metal weak moments that the real one lacks, so this one's may not be real."]}, "run_times": {"this_property": ["r²SCAN single point with electric field gradients, 2 runs (16 atoms, spin-polarised): 3.5 min (400 k-points) and 5.9 min (756 k-points) on 16 vCPUs (AMD EPYC).", "r²SCAN single point (16 atoms, 400 k-points, spin-polarised): 4.3 min on 16 vCPUs (AMD EPYC).", "Together these used 3.6 vCPU-hours."]}}